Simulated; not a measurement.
{"formula": "AgScW2O8", "space_group": "C2/c", "property": "electronic permittivity and Born charges", "method": {"name": "HSE06 perturbation theory, with the ions held, on the structure from r²SCAN", "program": "dft", "known_error": "In our tests of HSE06 on 19 crystals without moments, the electronic permittivity was typically 2% from the measured one, and at worst 35% too low."}, "notes": ["The indices and the reflectance, at normal incidence, hold well below the gap and above the vibrations, and the polarisability is by Clausius and Mossotti's relation. A single permittivity is a mean over directions, and the single index and the reflectance follow from the mean electronic permittivity. The principal indices are listed lowest first, and the birefringence is their spread.", "Tensors have x along a and y in the plane of a and b, and a Born tensor is that of the atom at its site's listed position, with a row for each direction of the field. An element's sites are numbered in the structure's order.", "The structure's stability wasn't tested in HSE06.", "The values leave out spin–orbit coupling.", "The remaining notes are on the crystal's structure and ground state.", "r²SCAN puts Cu's and Ag's filled d levels too high, so such a compound's gap is typically 0.8 to 1.5 eV too narrow, and can close."], "structure": {"cell": {"a": 9.889, "b": 11.851, "c": 5.044, "beta": 90.28}, "sites": [["Ag", "4e", 0, 0.1498, 0.25], ["Sc", "4e", 0, 0.6675, 0.25], ["W", "8f", 0.246, 0.4111, 0.2594], ["O", "8f", 0.1197, 0.3279, 0.0941], ["O", "8f", 0.135, 0.1932, 0.638], ["O", "8f", 0.138, 0.4387, 0.5722], ["O", "8f", 0.1575, 0.0398, 0.0387]], "relaxed_in": "r²SCAN", "starting_structure": "a guess, made by putting other elements into another crystal's structure, and relaxing or resizing it with learned potentials"}, "values": {"electronic_permittivity": 4.65, "refractive_index": 2.16, "principal_refractive_indices": [2.089, 2.161, 2.214], "birefringence": 0.126, "reflectance_below_the_gap": 0.134, "electronic_polarisability_Å3_per_formula_unit": 19.4, "electronic_permittivity_tensor": [[4.71, 0, 0.08], [0, 4.36, 0], [0.08, 0, 4.87]], "born_charges_e": [{"site": "Ag", "mean": 1.42, "tensor": [[1.67, 0, -0.02], [0, 1.32, 0], [-0.01, 0, 1.28]]}, {"site": "Sc", "mean": 4.88, "tensor": [[5.82, 0, 0.3], [0, 4.33, 0], [0.1, 0, 4.49]]}, {"site": "W", "mean": 6.31, "tensor": [[5.61, -0.05, 0.09], [0.57, 5.93, -0.29], [0.37, 0.29, 7.38]]}, {"site": "O1", "mean": -2.33, "tensor": [[-2.77, -1.1, -1.42], [-1.29, -1.9, -0.76], [-1.45, -0.6, -2.34]]}, {"site": "O2", "mean": -2.25, "tensor": [[-2.58, 1.72, -0.49], [1.63, -2.74, 0.41], [-0.74, 0.52, -1.44]]}, {"site": "O3", "mean": -2.5, "tensor": [[-2.4, -0.73, 1.06], [-0.65, -2.0, -0.31], [1.17, -0.36, -3.11]]}, {"site": "O4", "mean": -2.37, "tensor": [[-1.61, 0.13, 0.61], [0.14, -2.12, 1.18], [0.61, 1.46, -3.38]]}]}, "ground_state": {"method": "r²SCAN", "program": "dft", "energy_above_hull_meV_per_atom": 0, "magnetic_order": "none"}, "run_times": {"this_property": ["HSE06 single point (24 atoms, 16 k-points): 39 s on 16 vCPUs (Intel Xeon).", "HSE06 DFPT permittivity and Born charges with their ground state (24 atoms, 16 k-points, further k-points of its own for the field's response): 2.0 min on 16 vCPUs (Intel Xeon).", "Together these used 42 vCPU-minutes."]}}